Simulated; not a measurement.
{"title": "Next cycle's ligand exchange, on α-cristobalite SiO₂(101) with 4.9 single silanols per nm²: first MgCp₂ binds at O–H and loses Cp as CpH; then H₂O replaces the grafted group's Cp with OH, releasing CpH; and in this step Sn(NMe₂)₄ binds at the grafted group's O–H and loses NMe₂ as HNMe₂", "sort": "next cycle's ligand exchange", "process": "Steps of this sort occur in a precursor's half-cycle of atomic layer deposition. These molecules and this surface are one of many combinations that were calculated for comparison, and need not be a working process.", "equation": "Mg–O–H* + Sn(NMe₂)₄ → Mg–O–Sn(NMe₂)₃* + HNMe₂", "notation": "A star marks what is bound to the surface. The atoms before a grafted atom count the surface's hydrogens that its ligands have taken, and it may be bonded to more. Cp is cyclopentadienyl and NMe₂ is dimethylamido.", "surface": "α-cristobalite SiO₂(101) with 4.9 single silanols per nm², carrying the product of O–H* + MgCp₂ → O–Mg(C₅H₅)* + CpH, and then of O–Mg(C₅H₅)* + H₂O → O–Mg(OH)* + CpH. As first prepared, its Mg atom was bonded to two O and one OH of the face's own", "molecules": ["MgCp₂, bis(cyclopentadienyl)magnesium", "H₂O, water", "Sn(NMe₂)₄, tetrakis(dimethylamido)tin (TDMASn)", "HNMe₂, dimethylamine"], "series": [{"series": "on α-cristobalite SiO₂(101) with 4.9 single silanols per nm²: first MgCp₂ binds at O–H and loses Cp as CpH; then H₂O replaces the grafted group's Cp with OH, releasing CpH; and in this step M(NMe₂)₄ binds at the grafted group's O–H and loses NMe₂ as HNMe₂", "what_changes": "the central atom M", "here": "Sn"}, {"series": "on α-cristobalite SiO₂(101) with 4.9 single silanols per nm², at a grafted M–OH: Sn(NMe₂)₄ binds at O–H and loses NMe₂ as HNMe₂", "what_changes": "the hydroxide or amide that is grafted beneath", "here": "Mg(OH)"}], "method": {"slab": "The slab was cut from the bulk crystal, with two sheets of tetrahedra. Its lowest layers are held at the bulk's places, and their cut bonds are capped with H. Its top was annealed with the learned potential PET-MAD-S 1.6, and r²SCAN+rVV10 then chose among several forms. The cell has r²SCAN+rVV10's own lattice constants. For this record DFT relaxed all but the 40 held atoms of the slab's 114 (MgSi₃₂H₁₆O₆₅), in a periodic cell of 12.86 by 12.86 Å at 99° (1.63 nm²) that is 27.5 Å high. Any DFT that went into making the slab beforehand, as for its lattice constants, was done in our DFT code, another plane-wave PAW code.", "dft": "Plane-wave PAW DFT in VASP 6.6.1, with a cutoff of 500 eV, the Γ point alone, Gaussian smearing of 0.01 eV and a dipole correction. Each gas is one molecule in a box, at the same cutoff. The PAW datasets are VASP's C_GW_new, H_GW, Mg, N_GW_new, O_GW_new, Si and Sn_d, whose projectors are applied in real space on slabs. Structures were converged on r²SCAN+rVV10's own forces, to 0.03 eV/Å unless a doubt says otherwise, by our optimiser, in which a learned potential only chooses the next point. Each energy is then a single point from a fresh start, with its total moment held at a whole number. Where a closed shell on a slab had orbitals that polarise easily, or a narrow gap, a start with opposed moments was tried too, and a triplet if that won, if the gap was narrow or, in r²SCAN+rVV10, if one atom had filled and empty levels close together. A molecule with a small gap was tried at other total moments. Other methods began from r²SCAN+rVV10's moments, and on a slab kept an open shell's total. The lowest state is given, and that search can miss a lower one. The values in HSE06-D3(BJ), rev-vdW-DF2 and RPBE are such single points on r²SCAN+rVV10's structures, and not those methods' own minima or saddles. RPBE has no dispersion term, so can put a state that dispersion binds, as it does a large adsorbed molecule, far too high. Short launches in RPBE start each run, seed its spins, and print the charges of r²SCAN+rVV10's orbitals, which they then hold still. Their energies and forces, of which VASP can warn, aren't used.", "search": "Paths were searched with the potential PET-MAD (PET-MAD-S 1.6, learned from r²SCAN without spin), with D3(BJ) added. From 2 choices of reacting atoms it relaxed 224 poses with the bonds half made, tried to climb from 32 of them to saddles, and drove the bonds from 20 other starts, and found 42 paths, repeats included. A second learned potential made 187 further searches for saddles and relaxed 200 poses of the adsorbed gas. The path that is given began as the second potential's proposal. 8 of the lowest paths were then tried in DFT. The record gives one that runs downhill from the gas if there is one, and otherwise the lowest, preferring those without side reactions. Each saddle has a negative curvature in DFT, and was followed down on both sides. A lower path, or another reaction altogether, may exist. Any barrier between the gas and the path's start wasn't searched for in DFT.", "zero_point_terms": "They are harmonic, from the vibrations of 16 atoms at and around the reacting bonds, with all the others held. Each is for r²SCAN+rVV10's own states, and needn't suit a method whose value is between others. None is given for a value whose free molecule isn't wholly among those atoms. DFT's are from central differences of 0.03 Å, which soften the turning of an X–H, so that a free H₂'s or HF's reads up to about 200i cm⁻¹. "}, "known_errors": ["This sort of step missed our check against measurements. Against 4 measured apparent activation energies, of silanes with silica's OH and of water with Al–CH₃, with zero-point terms added, r²SCAN+rVV10 was off by 0.27 eV on average (31% of their mean size), and too low in 2. On the same structures the error was 0.26 eV (30%) in HSE06-D3(BJ), 0.28 eV (33%) in rev-vdW-DF2, 0.48 eV (56%) in RPBE. Of 5 differences over 0.3 eV between those cases, r²SCAN+rVV10 had the right sign in 3, and was off by 0.45 eV (55%) on average. One reference was measured in supercritical CO₂, and one is our slope through two measured rates. No barrier of a metal precursor, or on a nitride, was checked. As a rough test of energies, one molecule's ligand exchanges in r²SCAN+rVV10 released this share of a whole cycle's measured heat, which includes the film's condensation: 72% for Al₂O₃. These checks, and any counts of repeated searches, are from calculations in our DFT code, another code. On our DFT code's structures for 81 cases, VASP's barriers and energies differed from that code's by a mean 0.016 eV in r²SCAN+rVV10 (1.4% of their mean size), by 0.009 eV or less in HSE06-D3(BJ) and RPBE (under 1%), and by 0.031 eV in rev-vdW-DF2 (3%). In the 38 quickest of 64 cases that were repeated whole, r²SCAN+rVV10's values differed by a median 0.013 eV (1%). But three of those searches ended with another path or site, and had values up to fourfold, or 1.5 eV, apart.", "In 97 random steps of this kind, searched with one potential, a second search with twice the tries found a path more than 0.1 eV lower, or one with no barrier, in 16, where barriers averaged 0.9 eV. Three slower ones hadn't ended, and neither search can find a mechanism that wasn't among its routes.", "In our DFT code, a finer k-mesh moved barriers and reaction energies by under 0.01 eV on average (under 1%), and by 0.17 eV at most.", "Energies are electronic ones, extrapolated to no smearing, with no zero-point, thermal or entropy terms and no spin–orbit coupling. They hold for this slab and coverage, and the slab's size wasn't varied for this case."], "doubts": ["Some of these results are doubtful; see the notes after them."], "reacting_bonds": {"site_and_mechanism": "at an OH bonded to one Mg, with that group's own hydrogen", "bonds_to_form": ["H114–N117", "Sn115–O113"], "bonds_to_break": ["O113–H114"], "bonds_free_to_break_or_stay": ["Sn115–N117"]}, "outcome": "Two saddles were found on the path. The path's largest rise is from the path's end to the products apart.", "values": [{"quantity": "barrier", "definition": "The energy of saddle 2 less that of the path's start. It's the path's largest rise from a minimum to a later saddle.", "eV": {"r²SCAN+rVV10": 0.19, "HSE06-D3(BJ)": 0.34, "rev-vdW-DF2": 0.26, "RPBE": 0.55}}, {"quantity": "saddle's energy from the gas"}, {"quantity": "reverse barrier", "definition": "The energy of saddle 2 less that of the path's end. It's the largest such rise on the way back from the path's end.", "eV": {"r²SCAN+rVV10": 0.69, "HSE06-D3(BJ)": 0.74, "rev-vdW-DF2": 0.63, "RPBE": 0.75}}, {"quantity": "largest rise", "definition": "Each method's own largest rise from one state to a later one, between the reactants and the products, among the states that it calculated. In r²SCAN+rVV10 it's from the path's end to the products apart.", "eV": {"r²SCAN+rVV10": 1.08, "HSE06-D3(BJ)": 0.96, "rev-vdW-DF2": 0.96, "RPBE": 0.55}}, {"quantity": "adsorption energy"}, {"quantity": "reaction energy"}, {"quantity": "reaction energy before anything leaves"}, {"quantity": "desorption energy of what leaves", "definition": "The energy of the products apart less that of the path's end. It includes the surface's relaxation afterwards, and no barrier to it was searched for.", "eV": {"r²SCAN+rVV10": 1.08, "HSE06-D3(BJ)": 0.96, "rev-vdW-DF2": 0.96, "RPBE": 0.01}}], "notes": ["A separate search over sites and conformers found no product of this equation alone that lies more than 0.05 eV below this path's.", "No rate is given, since the barrier or the vibrations that were calculated don't support one.", "HSE06-D3(BJ)'s exact exchange is on VASP's coarser grid (PRECFOCK = Fast). "], "states": {"about": "All of these are r²SCAN+rVV10's, unless a key names another method. An atom's number is its place in the cell, and a bonded neighbour is any atom within about 1.3 times the sum of the covalent radii, which at a saddle can be a mere contact. Energies count from the surface before the step, with any arriving gas far away. An imaginary wavenumber is from DFT's curvature along a direction that the optimiser's model gave, so its size is roughly a lower limit. Stiff vibrations are the harmonic ones above 1300 cm⁻¹, of the atoms around the reacting bonds alone. A slab's gap and edges are those of the whole thin slab at its k-points, surface states and underside included, so they aren't the material's own. Where a molecule has no bound empty level, its LUMO is a state of its box. The dipole is the whole cell's, and is positive where its positive end is on top. Bader's charges are from VASP's smooth valence density, in basins that critic2 found, and in tests lay up to 0.23 e from those of our DFT code (about 6% of Si's, and 10% of H's). ", "in_order": [{"state": "the surface before the step", "is": "a minimum", "lengths_Å": {"O113–H114": 0.96}, "stiff_vibrations_per_cm": [3830], "bonded_neighbours_Å": {"O113": "H114 0.96, H109 0.99, Mg112 1.99", "H114": "O113 0.96"}, "bader_charges_e": {"O113": -1.36, "H114": 0.69}, "gap_eV": {"r²SCAN+rVV10": 5.74, "HSE06-D3(BJ)": 6.62}, "band_edges_from_the_vacuum_eV": {"r²SCAN+rVV10": {"highest_filled": -7.04, "lowest_empty": -1.3}, "HSE06-D3(BJ)": {"highest_filled": -7.91, "lowest_empty": -1.29}}, "dipole_e_Å": 0.34}, {"state": "the arriving gas", "is": "a molecule of SnC₈H₂₄N₄", "lengths_Å": {"Sn115–N117": 2.04}, "bonded_neighbours_Å": {"Sn115": "N117 2.04, N144 2.04, N126 2.04, N135 2.04", "N117": "C118 1.45, C116 1.45, Sn115 2.04"}, "bader_charges_e": {"Sn115": 2.08, "N117": -1.27}, "homo_lumo_gap_eV": {"r²SCAN+rVV10": 3.87, "HSE06-D3(BJ)": 4.81}}, {"state": "the path's start", "is": "a minimum", "energy_eV": -2.13, "lengths_Å": {"H114–N117": 1.63, "Sn115–O113": 3.53, "O113–H114": 1.03, "Sn115–N117": 2.11}, "bonded_neighbours_Å": {"O113": "H109 0.97, H114 1.03, Mg112 1.97", "H114": "O113 1.03", "Sn115": "N126 2.07, N117 2.11, N144 2.12, N135 2.12, O105 2.39", "N117": "C118 1.47, C116 1.47, Sn115 2.11"}, "bader_charges_e": {"O113": -1.4, "H114": 0.66, "Sn115": 2.11, "N117": -1.25, "sum over the atoms from the gas": 0.09}, "gap_eV": {"r²SCAN+rVV10": 3.13, "HSE06-D3(BJ)": 4.17}, "dipole_e_Å": 0.69, "other_bonds_since_the_reactants": "O105–Sn115 and Mg112–N135 formed, and O78–Mg112 parted"}, {"state": "saddle 1", "is": "a saddle", "energy_eV": -2.07, "lengths_Å": {"H114–N117": 1.27, "Sn115–O113": 3.4, "O113–H114": 1.21, "Sn115–N117": 2.16}, "angles_deg": {"O113–H114–N117": 171, "Sn115–N117–H114": 99, "H114–O113–Sn115": 44, "N117–Sn115–O113": 47}, "imaginary_wavenumber_per_cm": 263, "bonded_neighbours_Å": {"O113": "H109 0.96, H114 1.21, Mg112 1.93", "H114": "O113 1.21, N117 1.27", "Sn115": "N126 2.08, N135 2.10, N144 2.12, N117 2.16, O105 2.27", "N117": "H114 1.27, C118 1.47, C116 1.47, Sn115 2.16"}, "bader_charges_e": {"O113": -1.38, "H114": 0.58, "Sn115": 2.14, "N117": -1.24}, "gap_eV": {"r²SCAN+rVV10": 3.18, "HSE06-D3(BJ)": 4.21}, "dipole_e_Å": 0.79, "other_bonds_since_the_reactants": "O105–Sn115 and Mg112–N135 formed"}, {"state": "intermediate 1", "is": "a minimum", "energy_eV": -2.08, "lengths_Å": {"H114–N117": 1.14, "Sn115–O113": 3.4, "O113–H114": 1.39, "Sn115–N117": 2.19}, "other_bonds_since_the_reactants": "O105–Sn115 and Mg112–N135 formed"}, {"state": "saddle 2", "is": "a saddle", "energy_eV": -1.95, "lengths_Å": {"H114–N117": 1.04, "Sn115–O113": 2.86, "O113–H114": 1.83, "Sn115–N117": 2.29}, "angles_deg": {"O113–H114–N117": 128, "Sn115–N117–H114": 91, "H114–O113–Sn115": 61, "N117–Sn115–O113": 60}, "bonded_neighbours_Å": {"O113": "H109 0.96, Mg112 1.90", "H114": "N117 1.04", "Sn115": "N126 2.07, N135 2.10, N144 2.13, N117 2.29, O105 2.17", "N117": "H114 1.04, C118 1.48, C116 1.48, Sn115 2.29"}, "bader_charges_e": {"O113": -1.39, "H114": 0.53, "Sn115": 2.19, "N117": -1.22}, "gap_eV": {"r²SCAN+rVV10": 3.12, "HSE06-D3(BJ)": 4.12}, "dipole_e_Å": 0.67, "other_bonds_since_the_reactants": "O105–Sn115 and Mg112–N135 formed"}, {"state": "the path's end", "is": "a minimum", "energy_eV": -2.63, "lengths_Å": {"H114–N117": 1.02, "Sn115–O113": 2.15, "O113–H114": 2.68, "Sn115–N117": 2.3}, "bonded_neighbours_Å": {"O113": "H109 0.96, Mg112 2.03, Sn115 2.15", "H114": "N117 1.02", "Sn115": "N144 2.05, N126 2.06, N135 2.16, N117 2.30, O113 2.15, O105 2.37", "N117": "H114 1.02, C116 1.47, C118 1.47, Sn115 2.30"}, "bader_charges_e": {"O113": -1.35, "H114": 0.49, "Sn115": 2.28, "N117": -1.22}, "gap_eV": {"r²SCAN+rVV10": 3.35, "HSE06-D3(BJ)": 4.25}, "dipole_e_Å": 0.23, "other_bonds_since_the_reactants": "O105–Sn115 and Mg112–N135 formed"}, {"state": "the surface after the step", "is": "a minimum", "lengths_Å": {"Sn115–O113": 2.13}, "bonded_neighbours_Å": {"O113": "H109 0.96, Mg112 2.02, Sn115 2.13", "Sn115": "N126 2.02, N144 2.05, N135 2.14, O105 2.12, O113 2.13"}, "bader_charges_e": {"O113": -1.36, "Sn115": 2.23}, "gap_eV": {"r²SCAN+rVV10": 3.38, "HSE06-D3(BJ)": 4.37}, "band_edges_from_the_vacuum_eV": {"r²SCAN+rVV10": {"highest_filled": -4.82, "lowest_empty": -1.44}, "HSE06-D3(BJ)": {"highest_filled": -5.48, "lowest_empty": -1.11}}, "dipole_e_Å": 0.29, "other_bonds_since_the_reactants": "O104–Mg112, O105–Sn115 and Mg112–N135 formed, and O105–Mg112 parted"}, {"state": "the leaving gas", "is": "a molecule of C₂H₇N", "lengths_Å": {"H114–N117": 1.01}, "bonded_neighbours_Å": {"H114": "N117 1.01", "N117": "H114 1.01, C118 1.45, C116 1.45"}, "bader_charges_e": {"H114": 0.4, "N117": -1.14}, "homo_lumo_gap_eV": {"r²SCAN+rVV10": 5.13, "HSE06-D3(BJ)": 5.61}}]}, "structures": {"about": "Positions in Å of the reacting groups and the atoms that hold them, with the vacuum along +z. The slab is periodic in its plane, so two bonded atoms may be printed a cell apart. The minima and saddles are r²SCAN+rVV10's.", "the path's start": "O105 1.19 14.74 14.33; H109 4.10 12.64 15.41; Mg112 1.57 12.86 14.79; O113 3.27 12.97 15.78; H114 3.28 13.93 16.14; Sn115 0.74 15.28 16.62; C116 3.45 15.28 18.08; N117 2.84 15.37 16.75; C118 3.56 16.35 15.93; H119 3.61 16.27 18.54; H120 4.44 14.81 17.99; H121 2.84 14.69 18.75; H122 3.15 16.39 14.92; H123 4.62 16.05 15.85; H124 3.54 17.36 16.36; C125 -0.82 14.94 19.27; N126 0.37 15.47 18.65; C127 0.88 16.61 19.39; H128 -1.27 14.15 18.66; H129 -1.60 15.70 19.44; H130 -0.59 14.49 20.26; H131 1.34 16.29 20.34; H132 1.64 17.15 18.82; H133 0.09 17.33 19.65; C134 -1.00 12.76 16.16; N135 0.37 13.19 16.50; C136 0.85 12.43 17.67; H137 -1.70 12.87 16.99; H138 -1.39 13.31 15.30; H139 -0.98 11.69 15.88; H140 0.20 12.55 18.54; H141 1.86 12.74 17.94; H142 0.88 11.37 17.41; C143 0.40 17.95 15.44; N144 -0.48 16.82 15.83; C145 -1.40 17.27 16.89; H146 1.09 17.65 14.65; H147 0.98 18.35 16.29; H148 -0.21 18.77 15.05; H149 -2.09 16.47 17.16; H150 -2.00 18.11 16.50; H151 -0.89 17.62 17.80", "saddle 1": "O105 1.24 14.75 14.28; H109 4.45 13.17 15.67; Mg112 2.04 12.91 14.59; O113 3.59 13.56 15.55; H114 3.28 14.60 16.10; Sn115 0.68 15.07 16.46; C116 3.35 15.52 18.02; N117 2.76 15.60 16.68; C118 3.26 16.80 15.97; H119 3.28 16.47 18.56; H120 4.42 15.28 17.92; H121 2.86 14.76 18.62; H122 2.86 16.83 14.96; H123 4.35 16.75 15.91; H124 2.98 17.72 16.50; C125 -0.76 14.40 19.11; N126 0.30 15.18 18.51; C127 0.56 16.39 19.26; H128 -1.04 13.56 18.49; H129 -1.67 14.99 19.30; H130 -0.44 14.00 20.09; H131 1.03 16.16 20.23; H132 1.23 17.06 18.72; H133 -0.36 16.96 19.48; C134 -0.59 12.38 15.89; N135 0.70 12.98 16.29; C136 1.27 12.24 17.42; H137 -1.33 12.38 16.70; H138 -1.01 12.92 15.04; H139 -0.42 11.35 15.57; H140 0.62 12.22 18.31; H141 2.23 12.65 17.70; H142 1.43 11.20 17.11; C143 -0.11 17.74 15.67; N144 -0.79 16.43 15.75; C145 -1.88 16.48 16.74; H146 0.64 17.74 14.88; H147 0.37 18.04 16.62; H148 -0.84 18.52 15.43; H149 -2.39 15.52 16.78; H150 -2.61 17.24 16.43; H151 -1.54 16.75 17.74", "saddle 2": "O105 1.30 14.71 14.20; H109 4.28 13.42 15.92; Mg112 2.17 12.89 14.56; O113 3.50 13.83 15.56; H114 3.35 15.65 15.39; Sn115 1.06 15.11 16.32; C116 3.94 16.20 17.20; N117 2.98 16.33 16.08; C118 3.01 17.71 15.56; H119 3.76 16.98 17.94; H120 4.96 16.31 16.81; H121 3.83 15.22 17.67; H122 2.35 17.82 14.70; H123 4.03 17.96 15.24; H124 2.71 18.41 16.34; C125 0.31 14.62 19.24; N126 1.11 15.45 18.37; C127 1.30 16.76 18.94; H128 -0.05 13.73 18.72; H129 -0.58 15.15 19.63; H130 0.89 14.27 20.12; H131 1.94 16.72 19.84; H132 1.77 17.45 18.23; H133 0.34 17.22 19.25; C134 -0.50 12.53 16.01; N135 0.85 13.02 16.30; C136 1.49 12.20 17.32; H137 -1.16 12.55 16.90; H138 -0.97 13.12 15.22; H139 -0.44 11.50 15.65; H140 0.85 12.03 18.20; H141 2.42 12.66 17.66; H142 1.72 11.21 16.90; C143 -0.32 17.62 15.71; N144 -0.69 16.19 15.79; C145 -1.69 16.02 16.86; H146 0.23 17.82 14.79; H147 0.27 17.97 16.57; H148 -1.22 18.24 15.69; H149 -1.96 14.97 16.96; H150 -2.60 16.58 16.60; H151 -1.35 16.39 17.84", "the path's end": "O105 1.33 14.65 14.24; H109 4.51 13.98 15.75; Mg112 2.42 12.87 14.48; O113 3.71 14.23 15.27; H114 2.99 16.71 14.60; Sn115 2.09 14.99 16.46; C116 4.23 17.27 16.10; N117 2.89 16.96 15.58; C118 2.00 18.14 15.67; H119 4.17 17.54 17.15; H120 4.67 18.10 15.53; H121 4.87 16.39 15.99; H122 1.14 18.00 15.01; H123 2.53 19.04 15.36; H124 1.64 18.25 16.69; C125 4.40 14.65 18.51; N126 3.11 15.22 18.23; C127 2.81 16.31 19.13; H128 4.64 13.82 17.84; H129 4.45 14.25 19.53; H130 5.22 15.39 18.42; H131 3.62 17.06 19.17; H132 1.90 16.83 18.83; H133 2.67 15.95 20.16; C134 0.18 12.58 16.49; N135 1.61 12.89 16.43; C136 2.34 12.05 17.37; H137 -0.21 12.61 17.52; H138 -0.39 13.29 15.89; H139 0.00 11.58 16.08; H140 2.10 12.28 18.42; H141 3.42 12.17 17.24; H142 2.10 10.99 17.19; C143 -0.71 16.34 16.15; N144 0.31 15.82 17.03; C145 -0.26 15.38 18.29; H146 -0.33 16.45 15.13; H147 -1.08 17.32 16.48; H148 -1.59 15.67 16.10; H149 0.49 14.86 18.89; H150 -1.11 14.70 18.15; H151 -0.62 16.24 18.88"}, "notes_on_the_results": {"doubts": ["The search met a form of the surface 0.41 eV below the one that it began from, and energies count from the lower. A state that doesn't share that form may be too high by about as much.", "One of the potential's lowest adsorbed complexes reacted as DFT relaxed it, by this step or another, so there may be a way with no barrier, or a deeper well before the saddle."]}, "run_times": ["search for the lowest product with the learned potential PET-MAD and D3(BJ), 3 runs (125 to 151 atoms): 727 to 1,291 s each on 16 vCPUs (AMD EPYC).", "first guesses at the step's saddles with the learned potential PET-MAD and D3(BJ), 3 runs (125 to 151 atoms): 562 to 699 s each on 16 vCPUs (AMD EPYC, Intel Xeon).", "relaxations with a learned potential, and not DFT, 4 runs (114 to 151 atoms): 38 to 56 s each on one shared H100.", "checks of the proposed structures with the learned potential PET-MAD and D3(BJ), 4 runs (125 to 151 atoms): 70 to 785 s each on 8 vCPUs (AMD EPYC).", "r²SCAN+rVV10 relaxation in VASP, with the learned potential PET-MAD choosing the steps (112 atoms): 765 s on 16 vCPUs (AMD EPYC).", "r²SCAN+rVV10 single point in VASP, after a rough start in RPBE, 26 runs (112 to 151 atoms): 220 to 919 s each on 32 vCPUs (AMD EPYC, Intel Xeon).", "r²SCAN+rVV10 relaxation of a molecule in VASP, with the learned potential PET-MAD choosing the steps, 8 runs (3 to 37 atoms): 92 to 3,261 s each on 8 vCPUs (AMD EPYC, Intel Xeon).", "r²SCAN+rVV10 single point of a molecule in VASP, after a rough start in RPBE, 5 runs (3 to 37 atoms): 86 to 3,541 s each on 8 vCPUs (AMD EPYC, Intel Xeon).", "r²SCAN+rVV10 relaxation in VASP, with the learned potential PET-MAD choosing the steps, 20 runs (114 to 151 atoms): 321 to 6,044 s each on 32 vCPUs (AMD EPYC, Intel Xeon).", "search for the step's paths with the learned potential PET-MAD and D3(BJ) (151 atoms): 6,894 s on 16 vCPUs (Intel Xeon).", "searches for saddles and their ends with a learned potential, and not DFT, 3 runs (151 atoms): 27 to 490 s each on one shared H100.", "turning groups about their bonds, with no energies: 3 s on 4 vCPUs (Intel Xeon).", "r²SCAN+rVV10 search for saddles and their ends in VASP, with the learned potential PET-MAD choosing the steps (151 atoms): 24,543 s on 32 vCPUs (AMD EPYC).", "rev-vdW-DF2 single point of a molecule in VASP, after a rough start in RPBE, 2 runs (10 to 37 atoms): 59 to 3,101 s each on 8 vCPUs (AMD EPYC).", "RPBE single point of a molecule in VASP, after a rough start in RPBE, 2 runs (10 to 37 atoms): 37 to 1,656 s each on 8 vCPUs (AMD EPYC).", "HSE06-D3(BJ) single point of a molecule in VASP, after a rough start in RPBE, 2 runs (10 to 37 atoms): 42 to 210 s each on 8 vCPUs (AMD EPYC).", "rev-vdW-DF2 single point in VASP, after a rough start in RPBE, 6 runs (114 to 151 atoms): 226 to 570 s each on 16 vCPUs (AMD EPYC).", "RPBE single point in VASP, after a rough start in RPBE, 6 runs (114 to 151 atoms): 130 to 366 s each on 16 vCPUs (AMD EPYC, Intel Xeon).", "HSE06-D3(BJ) single point in VASP, after a rough start in RPBE, 6 runs (114 to 151 atoms): 406 to 660 s each on 32 vCPUs (AMD EPYC, Intel Xeon).", "r²SCAN+rVV10 force constants by finite differences in VASP, 6 runs (114 to 151 atoms): 2,284 to 18,142 s each on 32 vCPUs (AMD EPYC, Intel Xeon).", "r²SCAN+rVV10 force constants by finite differences in VASP, 2 runs (10 to 37 atoms): 1,768 to 6,824 s each on 8 vCPUs (AMD EPYC)."]}